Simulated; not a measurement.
{"fragment": "CH3C", "formula": "C2H3", "face": "Rh(111)", "about": "Part of a network of reactions for the thermal atomic layer deposition of Rh on itself. The slab was cut from the crystal at rev-vdW-DF2's lattice (a = 3.811 Å), and is 6.6 Å thick, with its lowest 50% of atoms held. In rev-vdW-DF2's tests of this slab with Cl, CO and an adatom, a finer k-mesh than the energies' moved an energy of adsorption by up to 0.01 eV (0.6%), a wider cell (where the site was the same) by 0.04 eV (2.1%), and more held layers by 0.06 eV (3.0%), where the percentages are of those energies' mean size. The clean slab has no moment in rev-vdW-DF2, but r²SCAN+rVV10 has a magnetic state that is 3 meV an atom lower, which isn't used.", "method": "Plane-wave PAW DFT. rev-vdW-DF2 made the structures and vibrations, from starts that learned potentials proposed, and r²SCAN+rVV10, optB88-vdW and RPBE are single points on those structures. optB88-vdW is close kin to rev-vdW-DF2, so their agreement shows little, and RPBE has no dispersion, so it binds large fragments too weakly. A star marks what is adsorbed. Each fragment is alone in its cell on a clean face, where a film that grows is crowded and rough. Energies are electronic, with no zero-point energy unless they say so. The slab is Rh64, with its lowest 32 atoms held, in a cell of 1.01 nm² by 22.5 Å, with a dipole correction. Its k-mesh is 2×2 shifted for structures and 3×3 shifted for energies, which are extrapolated from a Gaussian smearing of 0.2 eV. Each energy had a search for lower electronic states. rev-vdW-DF2's also tested for a magnet, and the other methods have spin only where it found one. Free molecules and solids were relaxed in rev-vdW-DF2 too, in cells and meshes of their own, and each method has one cutoff for them and the slab. Atoms count as bonded within 1.22 times the sum of their covalent radii plus 0.1 Å, and hollows of different stacking aren't told apart. Wavenumbers are with the slab held still, so by the reduced mass the stretch of a bond to one of its atoms is too low, by up to about half where that atom is much the lighter.", "search": "The learned potential PET-MAD relaxed 40 starts, which were made by docking it at random sites. It then tried 16 changes to the lowest. Another learned potential relaxed 96 more starts. DFT relaxed 2 of the proposed structures.", "known_errors": ["Against 9 binding energies of H, O and small molecules on Ru, Rh and Ir, derived from measurements, the mean absolute error was 0.33 eV (29% of the mean size) in rev-vdW-DF2, 0.49 (43%) in r²SCAN+rVV10, 0.33 (29%) in optB88-vdW and 0.29 (25%) in RPBE. In rev-vdW-DF2, all of them were too strong. RPBE's error is mostly that of NH₃ and two alkanes, which it binds too weakly or not at all. In rev-vdW-DF2, 7 differences between them of over 0.2 eV (0.61 on average) were 25% off, and 100% had the right sign. So rev-vdW-DF2 missed our pass mark (0.2 eV and 25%, with differences under 50% off and 85% right in sign). Trends between faces are barely tested. No measured case had a halogen, a precursor or a large ligand, or was on Mo or a compound.", "A random 75 early fragments were searched again, about three times as hard and from another seed. In rev-vdW-DF2 that found a state over 0.1 eV lower (3% of a mean formation energy) in 6 of them, by at most 0.8 eV. The larger ones among them had had about 50 to 65 starts on PET-MAD, where later ones have 112."], "first_starts_that_became_something_else_on_PET-MAD": {"CHC* + 2 H*": 1}, "formation_energy_eV": {"reaction": "2 CH4(g) → CH3C* + 2.5 H2(g)", "rev-vdW-DF2": 0.84, "r²SCAN+rVV10": 0.91, "optB88-vdW": 0.88, "RPBE": 1.55, "range": "0.71 eV, 68% of their mean size (0.07 eV without RPBE)", "signs": "agree"}, "in_rev-vdW-DF2": {"bonded": "C to 3 Rh", "bonds_to_the_slab_Å": {"C1–Rh(s)": [1.98, 1.99, 1.99]}, "own_bonds_Å": {"C1–C2": 1.49, "C2–H3": 1.1, "C2–H4": 1.1, "C2–H5": 1.1}, "bader_charge_e": -0.18, "bader_charges_e": {"C1": -0.32, "C2": 0.02, "H3": 0.04, "H4": 0.04, "H5": 0.04}, "work_function_eV": {"clean": 5.43, "with_it": 4.99}, "d_band_centre_of_the_bonded_atoms_when_clean_eV": -1.77, "largest_move_of_a_slab_atom_Å": 0.1, "wavenumbers_cm-1": "107 138 144 389 421 424 942 943 1080 1319 1391 1391 2910 2982 2983", "poses_and_their_eV_above_it_on_the_structures_mesh": [["C to 3 Rh", 0.0], ["C to 3 Rh", 0.09]], "structure_Å": "C1 0.00 0.00 1.26; C2 -0.01 0.00 2.75; H3 0.00 -1.03 3.14; H4 0.88 0.53 3.14; H5 -0.91 0.51 3.14; Rh(s) -1.39 -0.79 0.08; Rh(s) 1.38 -0.80 0.08; Rh(s) -0.01 1.60 0.08"}, "run_times": ["a search for a fragment's poses with the learned potential PET-MAD (69 atoms): 118 s on 16 vCPUs (AMD EPYC).", "relaxations with a learned potential, and not DFT (69 atoms): 9 s on one shared H100.", "rev-vdW-DF2 relaxation of a slab, 3 runs (64 to 69 atoms): 27 to 67 s each on 16 vCPUs (AMD EPYC).", "rev-vdW-DF2 single point on a slab, with a search for lower electronic states, 3 runs (64 to 69 atoms): 21 to 259 s each on 16 vCPUs (AMD EPYC).", "r²SCAN+rVV10 single point on a slab, with a search for lower electronic states, 2 runs (64 to 69 atoms): 103 to 129 s each on 16 vCPUs (AMD EPYC).", "optB88-vdW single point on a slab, with a search for lower electronic states, 2 runs (64 to 69 atoms): 43 to 56 s each on 16 vCPUs (AMD EPYC).", "RPBE single point on a slab, with a search for lower electronic states, 2 runs (64 to 69 atoms): 26 to 35 s each on 16 vCPUs (AMD EPYC).", "rev-vdW-DF2 force constants of an adsorbate by finite differences in the DFT code (69 atoms): 419 s on 16 vCPUs (AMD EPYC)."]}